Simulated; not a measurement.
{"formula": "Ac3Si2S8I", "space_group": "C2/c", "property": "doping limits", "method": {"name": "r²SCAN+rVV10 supercells of the charged native defects, at one k-point, corrected for their size, and set against HSE06's band edges", "program": "VASP 6.6.1, with our DFT code for the band edges and the permittivity, and pydefect 0.10.1 for the correction", "known_error": "Where two crystals' limits differed by 0.75 eV or more, the one with the lower value had reached the higher measured carrier density in 26 of 26 p-type pairs, mostly against three oxides, and 36 of 47 n-type ones, and in wide gaps the limits can be too hopeful by 0.7 eV or more."}, "notes": ["A limit is the Fermi level at which the first of these native defects costs nothing, and says nothing of whether a dopant dissolves or is shallow. The growth may be as rich in I as the element is at 0 K, and isn't limited by the hot gas.", "The remaining notes are on the crystal's structure and ground state.", "The gap in r²SCAN+rVV10 is typically 20 to 30% too narrow, by our tests."], "caution": "Some of these results are doubtful; see the notes after them.", "values": {"host_band_gap_eV": 4.01, "p_type_limit_above_valence_band_eV": 0.33, "n_type_limit_below_conduction_band_eV": 0.75, "growth_for_these_limits": "the best for each doping", "are_only_lower_bounds": true}, "structure": {"cell": {"a": 16.533, "b": 8.113, "c": 11.149, "beta": 98.15}, "sites": [["Ac", "4e", 0, 0.0891, 0.25], ["Ac", "8f", 0.1953, 0.3831, 0.6782], ["Si", "8f", 0.1599, 0.0374, 0.0304], ["S", "8f", 0.0702, 0.1467, 0.5416], ["S", "8f", 0.1457, 0.2379, 0.1461], ["S", "8f", 0.1515, 0.1042, 0.8459], ["S", "8f", 0.2223, 0.4313, 0.4146], ["I", "4e", 0, 0.5155, 0.25]], "relaxed_in": "r²SCAN+rVV10", "starting_structure": "a guess, made by putting other elements into another crystal's structure, and relaxing or resizing it with learned potentials"}, "ground_state": {"method": "r²SCAN+rVV10", "program": "our DFT code", "energy_above_hull_meV_per_atom": 0, "magnetic_order": "none"}, "notes_on_the_results": {"notes": ["The limits are from vacancies of Ac, Si, S and I; the vacancy of a whole SiS₄ ion; interstitial Ac, Si, S and I; the antisites I on S, I on Ac, I on Si, S on Ac, S on Si, Ac on I, Ac on S, Si on I, Si on Ac, S on I and Si on S. Of the sites of S, only three were calculated. Net charges are in brackets, with any spin. With its electrons paired, each is taken at its usual charges, or, if it has none, at growing charges of both signs, up to one that is too great for it, and beyond 4 only as far as its ions' full charges lead. Unpaired electrons are tried where one of those states has a level for them. A listed state needn't be the defect's stable one anywhere in the gap, and at a high charge may include carriers that the host traps beside it. No molecular ion was calculated as an interstitial. The supercell has 84 atoms, and its images lie 11.1 Å apart. There, at one mean-value k-point, away from Γ, VASP relaxed 179 defect structures with PBEsol, and then, with r²SCAN+rVV10, each defect's best at each charge that it held. A relaxation stops, often at its first step in the second functional, once it is predicted to gain under 4 meV more in the first or 8 meV in the second, and that gain is counted. One that runs out of steps may have up to 50 meV left. The size correction (after Kumagai and Oba) uses a static permittivity of 10.8 to 12.1 by axis.", "Aligned by the mean electrostatic potential, HSE06's valence-band top lies 0.41 eV below r²SCAN+rVV10's, and its conduction-band bottom 0.14 eV above r²SCAN+rVV10's, whose gap is 3.46 eV with the supercell's settings. These values leave out spin–orbit coupling, which narrows the ground state's gap by 0.08 eV. The chemical potentials are bounded by the crystal's competing phases, calculated in our DFT code with r²SCAN+rVV10 at 0 K. Any lower form of its own formula is ignored.", "p-type limit: 0.33 eV, counted from the valence-band top into the gap. With the Fermi level there, interstitial Ac (3+) and I on S (+) cost nothing. This is in the growth that favours p-type doping most, with chemical potentials, counted from the elements at 0 K, of −7.09 eV for Ac, −2.26 eV for Si, 0.00 eV for S and −0.19 eV for I, in equilibrium with elemental S and solid SiS₂ from the Materials Project.", "In that growth, with the Fermi level at the valence-band top, the formation energies, in the order in which the donors would pin it, are −0.99 eV for interstitial Ac (3+), −0.33 eV for I on S (+), −0.01 eV for the I vacancy (+), 0.05 eV for the S vacancy (2+), 0.10 eV for interstitial Si (4+), 0.15 eV for Ac on I (4+), 0.33 eV for Ac on S (5+), 0.18 eV for S on Si (2+), 0.48 eV for I on Ac (4+), 0.79 eV for I on Ac (5+, spin 1/2), 0.62 eV for I on Ac (3+, spin 1/2), 0.65 eV for interstitial Si (3+, spin 1/2), 0.98 eV for Ac on S (4+, spin 1/2), 0.91 eV for S on Ac (3+), 1.30 eV for the SiS₄ vacancy (4+), 1.72 eV for Si on I (5+), 1.40 eV for S on Ac (4+, spin 1/2), 1.42 eV for I on Si (4+, spin 1/2), 0.43 eV for interstitial I (+), 1.37 eV for I on Si (3+), 0.94 eV for S on Ac (2+, spin 1/2), 1.53 eV for Si on I (3+), 2.03 eV for Ac on I (3+, spin 1/2), 2.13 eV for Ac on S (3+), 1.49 eV for interstitial Ac (2+, spin 1/2), 1.50 eV for I on Ac (2+), 1.72 eV for Si on Ac (2+, spin 1/2), 2.13 eV for I on Si (2+, spin 1/2), 3.32 eV for the SiS₄ vacancy (3+, spin 1/2), 1.18 eV for S on Ac (+), 1.37 eV for S on Si (+, spin 1/2), 2.85 eV for Si on I (2+, spin 1/2), 1.99 eV for Si on Ac (+), 2.09 eV for I on Ac (+, spin 1/2), 4.28 eV for Ac on I (2+, spin 1), 4.57 eV for Ac on S (2+, spin 1/2), 2.56 eV for the S vacancy (+, spin 1/2), 3.29 eV for I on Si (+), 5.01 eV for Si on I (+), 7.39 eV for Ac on I (+, spin 1/2) and 7.63 eV for Ac on S (+). Where a defect costs more at a greater charge, by these energies it never takes that charge with the Fermi level in the gap. Interstitial Ac (3+) has 6 S at 2.99 to 3.52 Å and 2 I at 3.20 to 3.35 Å, and one I atom has moved 0.8 Å away from it.", "n-type limit: 0.75 eV, counted from the conduction-band bottom into the gap. With the Fermi level there, the Ac vacancy (3−) costs nothing. This is in the growth that favours n-type doping most, with chemical potentials, counted from the elements at 0 K, of −4.00 eV for Ac, 0.00 eV for Si, −1.59 eV for S and −1.22 eV for I, in equilibrium with elemental Si, solid Ac₂S₃ (structure by analogy) and solid AcSI (structure by analogy). The limit depends on how stable solid Ac₂S₃ and solid AcSI really are, for which only a predicted structure was used.", "In that growth, with the Fermi level at the conduction-band bottom, the formation energies, in the order in which the acceptors would pin it, are −2.26 eV for the Ac vacancy (3−), −2.20 eV for the Si vacancy (4−), −0.46 eV for S on I (−), −1.87 eV for I on Si (5−), −0.36 eV for interstitial I (−), −0.67 eV for interstitial S (2−), −0.51 eV for the Si vacancy (3−, spin 1/2), −0.12 eV for S on Ac (4−, spin 1/2), −0.12 eV for I on Si (4−, spin 1/2), −0.03 eV for I on Ac (3−, spin 1/2), 0.09 eV for S on Ac (3−), 0.56 eV for I on Ac (4−), 0.35 eV for the Ac vacancy (2−, spin 1/2), 0.53 eV for Si on S (2−), 1.69 eV for S on Ac (5−), 1.01 eV for I on Si (3−), 0.88 eV for the S vacancy (2−), 1.98 eV for Si on I (3−), 1.42 eV for I on Ac (2−), 2.01 eV for S on Ac (2−, spin 1/2), 4.04 eV for Ac on S (4−, spin 1/2), 2.07 eV for Si on I (2−, spin 1/2), 1.13 eV for interstitial S (−, spin 1/2), 3.60 eV for Ac on I (3−, spin 1/2), 1.20 eV for the S vacancy (−, spin 1/2), 4.07 eV for Ac on S (3−), 2.94 eV for I on Si (2−, spin 1/2), 1.63 eV for Si on S (−, spin 1/2), 4.62 eV for Ac on I (2−), 4.66 eV for Ac on S (2−, spin 1/2), 2.49 eV for the I vacancy (−), 2.72 eV for Si on I (−, spin 1), 3.72 eV for I on Ac (−, spin 1/2), 3.78 eV for S on Ac (−), 4.57 eV for Ac on I (−, spin 1/2), 5.05 eV for I on Si (−) and 5.06 eV for Ac on S (−). Where a defect costs more at a greater charge, by these energies it never takes that charge with the Fermi level in the gap. For Ac on I (4−) there is only a rough estimate from PBEsol, by which it would pin the Fermi level later. Around the Ac vacancy (3−), its 8 nearest S (at first 3.01 to 3.20 Å away) move by up to 0.4 Å outwards and 0.1 Å inwards, and its nearest I (at first 3.53 Å away) moves about 0.1 Å outwards.", "HSE06 often falls short in a gap this wide. DD-RSH-CAM, a hybrid whose exact exchange follows the crystal's screening in r²SCAN, puts the band edges 4.6 eV apart, by our DFT code and without spin–orbit coupling. With its edges in place of HSE06's, the same defects would give a p-type limit of 0.63 eV and an n-type limit of 1.06 eV. In our tests on four oxides and nitrides, published n-type limits lay within about 0.2 eV of DD-RSH-CAM's, and three p-type ones between the two hybrids'.", "Si on I (4+) is left out, since it doesn't hold that charge here, and takes electrons from the valence band or from distant atoms. Whether a defect holds a charge was tested only in PBEsol or r²SCAN, so a state that is left out might be held with the Fermi level between r²SCAN's band edge and HSE06's. The p-type limit lies beyond r²SCAN's own band edge, so such a state could pin the Fermi level sooner. One of the runs for I on Si (5−) gave no usable energy, so a cheaper form may have been missed. A hole or an electron in a wide orbital that is made of a band's own states is taken to move with that band's edge from r²SCAN to HSE06. The formation energies above include that change, which is 0.41 eV for S on Ac (4+, spin 1/2) and 0.27 eV for the I vacancy (−).", "A self-trapped hole in the perfect crystal, which isn't counted here, costs nothing with the Fermi level 0.39 eV above the valence-band top, so by this method it pins the Fermi level there first."]}, "run_times": {"this_property": ["Our DFT code, r²SCAN single point (28 atoms, 18 k-points): 1.7 min on 4 vCPUs (Intel Xeon).", "Our DFT code, r²SCAN single point (28 atoms, 64 k-points): 20 s on 16 vCPUs (AMD EPYC).", "Our DFT code, r²SCAN single point with band energies, 4 runs (28 atoms): from 19 s (18 k-points, bands at 24 k-points) to 1.9 min (18 k-points, bands at 50 k-points) on 16 vCPUs, summing to 3.4 min.", "Our DFT code, HSE06 single point with band energies (28 atoms, 9 k-points, bands at 1 k-point): 5.7 min on 32 vCPUs (Intel Xeon).", "Our DFT code, r²SCAN DFPT Γ-point phonons, permittivity and Born charges with their ground state (28 atoms, 18 k-points, 144-point k-mesh for the field's response in a reduced basis): 85 min on 16 vCPUs (Intel Xeon).", "pydefect, finite-size charge corrections, 260 runs: 1 to 6 s each on 4 vCPUs, summing to 12 min.", "Our DFT code, r²SCAN DFPT permittivity and Born charges with their ground state (28 atoms, 18 k-points, 144-point k-mesh for the field's response in a reduced basis): 18 min on 16 vCPUs (Intel Xeon).", "Our DFT code, RPA@r²SCAN dielectric matrix at one q-point with its ground state (28 atoms, 1 k-point, 3,088 empty bands, 100 eV screening cutoff): 2.5 min on 16 vCPUs (Intel Xeon).", "Our DFT code, DD-RSH-CAM single point (28 atoms, 9 k-points): 3.2 min on 32 vCPUs (Intel Xeon).", "Our DFT code, DD-RSH-CAM's screened stand-in single point with band energies (28 atoms, 9 k-points, bands at 1 k-point): 3.5 min on 32 vCPUs (Intel Xeon).", "Its runs, timed or not, include those on the perfect crystal, and any on an element, but not those behind its hull of competing phases."]}}